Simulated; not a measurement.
{"formula": "HfVB2", "space_group": "Amm2", "property": "magnetic moments under pressure", "method": {"name": "r²SCAN, from cells of slightly less and more volume with the shape and atoms relaxed, at 0 K", "program": "dft", "known_error": "In our tests of r²SCAN on three strongly magnetic metals, the net moment's fall with pressure was within 12% of the measured one in two of them, but three times too small in YFe₂, and in 29 crystals whose d ln m/d ln V was 1 or more, another meta-GGA found no magnetic order in half, and typically differed by a factor of two in the rest."}, "notes": ["The values leave out spin–orbit coupling."], "caution": "The crystal's structure or ground state is in some doubt; see the notes after the results.", "structure": {"cell": {"a": 3.079, "b": 3.251, "c": 8.787}, "sites": [["Hf", "2a", 0, 0, 0], ["V", "2b", 0.5, 0, 0.2882], ["B", "2a", 0, 0, 0.714], ["B", "2b", 0.5, 0, 0.6083]], "relaxed_in": "r²SCAN", "starting_structure": "a guess, made by putting other elements into a structure that a learned potential had relaxed, and scaling its cell"}, "values": {"log_moment_slope_with_log_volume": 8.7, "hydrostatic_bulk_modulus_GPa": 218}, "ground_state": {"method": "r²SCAN", "program": "dft", "energy_above_hull_meV_per_atom": 94, "magnetic_order": "antiferromagnetic"}, "notes_on_the_results": {"notes": ["With 2% less and more volume (steps of 0.02 in ln V), and the shape and atoms relaxed, in the same magnetic order, the pressure changes by +4.55 and −4.16 GPa, which is a bulk modulus of 218 GPa. Each 1% of volume changes a by 0.29%, b by 0.35% and c by 0.37%.", "The integral of the spin density's size, which is 0.17 μB per atom, changes by −17.36% when squeezed and by +17.45% when stretched, so d ln m/d ln V is 8.70.", "The remaining notes are on the crystal's structure and ground state.", "Only some starts reach its moments, and DFT often gives such a metal moments that the real one lacks, so this one's may not be real."]}, "run_times": {"this_property": ["r²SCAN relaxation in a fixed cell, 7 runs (8 atoms, 1,089 k-points, spin-polarised): from 57 s (2 steps) to 3.2 min (3 steps) on 16 vCPUs (Intel Xeon), summing to 11 min."]}}